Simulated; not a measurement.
{"formula": "Ba5(BO3)3F", "space_group": "Pnma", "property": "relaxed structure and ground state", "method": {"name": "B3LYP", "program": "dft", "in_general": "The crystal is relaxed with density functional theory in a plane-wave PAW code, using B3LYP, a hybrid functional that was fitted to molecules, with a fifth of exact exchange, with spin. DFT starts from a learned potential's guess (PET-MAD or PET-OMat) where that lies near the starting structure, and from the starting structure too where the guess goes far. A few collinear magnetic orders are tried wherever a moment survives, and the relaxation keeps the starting symmetry unless such an order lowers it. All this is at 0 K, for perfectly ordered crystals, without zero-point energy, spin–orbit coupling, a Hubbard U or long-range dispersion forces. Here r²SCAN relaxes each crystal first and searches its magnetic orders. B3LYP then relaxes it again on a coarser k-mesh, and its energy is corrected to the usual mesh by the change that r²SCAN shows between the two. In HSE06, where we tested it, that leaves an error of about 2 meV per atom in an insulator, and up to 20 in a metal. Where both functionals give a crystal no moments and a gap of over 0.15 eV, and r²SCAN shows that the coarser mesh displaces its structure, that is corrected in the same way."}, "structure": {"cell": {"a": 7.749, "b": 15.182, "c": 10.374}, "sites": [["Ba", "4c", 0.2165, 0.25, 0.0192], ["Ba", "8d", 0.0213, 0.6105, 0.2562], ["Ba", "8d", 0.26, 0.1191, 0.3746], ["B", "4c", 0.2271, 0.25, 0.6141], ["B", "8d", 0.2004, 0.0409, 0.061], ["O", "4c", 0.0753, 0.25, 0.545], ["O", "4c", 0.224, 0.25, 0.748], ["O", "4c", 0.3841, 0.25, 0.5514], ["O", "8d", 0.1027, 0.0918, 0.1443], ["O", "8d", 0.2298, 0.0377, 0.6047], ["O", "8d", 0.2266, 0.0674, 0.9344], ["F", "4c", 0.3822, 0.25, 0.2364]], "relaxed_in": "B3LYP", "starting_structure": "a measured one from the Crystallography Open Database", "before_relaxation": {"space_group": "Pnma", "cell": {"a": 7.608, "b": 14.83, "c": 10.287}, "sites": [["Ba", "4c", 0.2123, 0.25, 0.0207], ["Ba", "8d", 0.0262, 0.6101, 0.2517], ["Ba", "8d", 0.2441, 0.1195, 0.3737], ["B", "4c", 0.2194, 0.25, 0.6147], ["B", "8d", 0.1996, 0.0407, 0.0597], ["O", "4c", 0.0654, 0.25, 0.5461], ["O", "4c", 0.2187, 0.25, 0.7494], ["O", "4c", 0.3794, 0.25, 0.5507], ["O", "8d", 0.0919, 0.0884, 0.1428], ["O", "8d", 0.2193, 0.0373, 0.6052], ["O", "8d", 0.2265, 0.0685, 0.9336], ["F", "4c", 0.3984, 0.25, 0.2351]]}}, "values": {"volume_Å3_per_atom": 16.95, "density_g_per_cm3": 4.8, "formation_energy_eV_per_atom": -3.164, "band_gap_eV": 5.75, "least_direct_gap_eV": 5.75, "magnetic_order": "none"}, "measured": ["Measured at an unlisted temperature: a = 7.608 Å, b = 14.830 Å and c = 10.287 Å (Rashchenko et al., Journal of Applied Crystallography, 2013; COD 2300387). The relaxed volume is 5.2% larger. In the measured cell, the relaxed fractional coordinates put every atom within 0.13 Å of its measured place."], "notes_on_the_results": {"notes": ["Relaxed Ba₅(BO₃)₃F: space group Pnma, 72 atoms in the primitive cell, 16.95 Å³ per atom, 4.80 g/cm³", "Neighbours: Ba1 has 1 F at 2.59 Å and 7 O at 2.68 to 2.91 Å. Ba2 has 9 O at 2.66 to 3.34 Å. Ba3 has 1 F at 2.63 Å and 6 O at 2.69 to 3.02 Å [1 more O at 3.68 Å]. B1 and B2 have 3 O at 1.38 to 1.39 Å. O1, O2 and O3 have 1 B at 1.38 to 1.39 Å and 5 Ba at 2.68 to 3.09 Å. O4 has 1 B at 1.38 Å and 4 Ba (3 at 2.69 to 2.87 and 1 at 3.34 Å). O5 has 1 B at 1.39 Å and 3 Ba (1 at 2.66, 1 at 2.70 and 1 at 2.72 Å). O6 has 1 B at 1.39 Å and 4 Ba at 2.77 to 2.91 Å. F has 3 Ba (1 at 2.59 and 2 at 2.63 Å). The shortest Ba–B distance is 3.12 Å and Ba–Ba 3.88 Å.", "Formation energy: −3.164 eV per atom, from bcc Ba (space group Im-3m), α-rhombohedral B (space group R-3m), O₂ molecules and F₂ molecules.", "Magnetism: no moments.", "r²SCAN had relaxed the crystal to 16.21 Å³ per atom.", "Band gap (B3LYP): 5.75 eV, direct, at Γ. On this structure r²SCAN's gap is 4.35 eV, and direct."]}, "run_times": {"this_calculation": ["The learned potential PET-MAD, first guess at the structure, which DFT may not use (72 atoms): 19 s on 4 vCPUs (AMD EPYC).", "r²SCAN single point, 3 runs (72 atoms): from 18 s (36 k-points) to 31 s (12 k-points, spin-polarised) on 16 vCPUs (AMD EPYC), summing to 79 s.", "r²SCAN single point (72 atoms, 4 k-points): 20 s on 4 vCPUs (AMD EPYC).", "r²SCAN relaxation (72 atoms, 12 k-points, 5 steps): 22 s on 16 vCPUs (AMD EPYC).", "B3LYP relaxation (72 atoms, 4 k-points, 6 steps): 92 s on 32 vCPUs (AMD EPYC).", "r²SCAN single point with band energies, 2 runs (72 atoms, 12 k-points): 13 s (bands at 4 k-points) and 44 s (bands at 28 k-points) on 16 vCPUs.", "B3LYP single point (72 atoms, 4 k-points): 28 s on 32 vCPUs (Intel Xeon).", "Together these used 1.8 vCPU-hours."]}}